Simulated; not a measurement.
{"material": "Pb(111) on LaInO₃(010) (orthorhombic perovskite structure)", "family": "metal films on oxides and halides", "design": {"metal": "Pb(111)", "substrate": "LaInO3(010)"}, "interface": "Pb(111) on LaInO₃(010) (orthorhombic perovskite structure)", "metal_structure": "fcc", "model": "A clean film on a clean face, at 0 K. It is strained to a common cell with at least six of its atoms to a layer, and never to a smaller one or a multiple of that, even where the two lattices match, so it usually meets the face at many different sites. The work of adhesion is the work to part them, or twice the metal's surface energy if that is less. The contact angle follows from it by the Young–Dupré equation.", "method": "r²SCAN+rVV10 with PAW at 450 eV, in the DFT code. The learned potential PET-MAD searched for the face's reconstruction and the film's placing, and DFT relaxed the lowest that it found, with the ceramic's lower half held and the film's outer layers rigid. There is no dipole correction. The ceramic's surface energy is that of the lowest reconstruction that PET-MAD found in short searches of the face's smallest cell and of larger ones, by r²SCAN+rVV10, with its own PAW datasets and a smooth cutoff centred on 540 eV. It was relaxed on the slab's top, and the underside's share was taken off, so that the value is for a slab with it on both faces. A longer search might lower it. Each material's crystal, the ceramic's surface energy, the metal's and an insulator's band edges were calculated once beforehand, and aren't among this design's timed runs. The crystals and edges are from the DFT code, and a surface energy whose method isn't given above is from the DFT code.", "check_against_measurements": {"summary": "The work of adhesion was compared with published wetting, mostly read at second hand (Harding 1970, Ogino 1973, Li 1992, Gladkikh 2015, and others). Nearly all is of liquid drops, whose works were divided by 0.78, the median ratio of the liquids' measured tensions to the calculated surface energies. On 46 pairs, changes were 0.73 J/m² off, against 0.84 for predicting none, but changes of substrate alone were no better than predicting none, and Fe, Co and Ni on silica came out about 1 J/m² too low. So the least change is supported only for a change of metal. A single contact angle, fitted to all pairs, does better, at 0.60. Pairs that reacted in the laboratory were left out, though some are allowed here, such as Ti on MgO. The angle was not scored, and the height and the barrier are unchecked. Three pairs that were found later, on Y₂O₃ and BaTiO₃, were missed by 0.4 to 0.6 J/m², and leave those figures nearly as they are. Only 16 of the listed crystals were compared, so the rest are unchecked, as are films of Sb, Bi and compounds.", "properties": {"work of adhesion": {"bar": "missed, with an error in a change of 0.73 J/m² where at most 0.45 was allowed, and 73% of signs right where 80% were needed", "least_change_taken_as_resolved": "0.8 J/m²"}}, "failed": {"a work of adhesion's change between two substrates": "an error in a change of 0.68 J/m², against a bar of 0.45 and 0.60 for predicting no change"}}, "warnings": ["This face is polar, so half of its outermost plane was moved to the slab's other side. A real one may be compensated otherwise."], "caution": "Some of these results are doubtful; see the notes after them.", "work_of_adhesion_J_per_m2": null, "work_to_part_J_per_m2": null, "work_to_part_before_sides_relax_J_per_m2": null, "work_to_part_by_PET_MAD_J_per_m2": null, "given_back_as_sides_relax_J_per_m2": null, "contact_angle_degrees": null, "metal_surface_energy_J_per_m2": 0.47, "ceramic_surface_energy_mean_of_both_faces_J_per_m2": 1.62, "first_layer_above_highest_ceramic_atom_angstrom": 2.01, "first_layer_to_nearest_ceramic_atom": {"Pb–In": {"least_angstrom": 2.98, "mean_angstrom": 3.71, "film_atoms": 10, "film_atoms_near_the_least": 3, "near_means_within_angstrom": 0.35}, "Pb–O": {"least_angstrom": 2.21, "mean_angstrom": 3.43, "film_atoms": 10, "film_atoms_near_the_least": 3, "near_means_within_angstrom": 0.35}, "Pb–La": {"least_angstrom": 3.58, "mean_angstrom": 4.67, "film_atoms": 10, "film_atoms_near_the_least": 3, "near_means_within_angstrom": 0.35}}, "in_the_top_angstrom_of_a_cell_of_the_bare_face": "1 In and 2 O, for the reconstruction under the film", "area_angstrom2": 101.8, "film_principal_strains": [-0.0207, -0.0219], "angle_as_laid_between_film_shortest_in_plane_bond_and_face_shortest_repeat_degrees": 0.0, "k_mesh": [4, 2, 1], "electron_barrier_with_HSE06_edges_eV": 1.18, "ceramic_HSE06_gap_on_its_mesh_eV": 4.39, "barrier_range_over_the_middle_atoms_eV": 0.4, "barrier_definition": "The bulk's HSE06 conduction edge, lined up on the electrostatic potential at the slab's middle atoms, less the slab's r²SCAN+rVV10 Fermi level. The range is the span of those atoms' line-ups. That span is between single sites of a thin, relaxed slab, and isn't the mean's error. In 173 test designs the innermost atoms alone moved the mean by at most about 0.25 eV.", "bulk_HSE06_and_r2SCAN_edges_seconds_on_16_CPUs": 162, "crystals": ["LaInO₃ is indexed in Pnma, with a = 5.934 Å, b = 8.219 Å, c = 5.718 Å, as DFT relaxed it. It started from the Crystallography Open Database's entry 2013696, which PET-MAD relaxed first."], "structure_relaxed_by_PET_MAD": {"cell_angstrom": [[0.0, 5.934, 0.0], [-17.153, 0.0, 0.0], [0.0, 0.0, 31.088]], "elements": ["In", "In", "In", "O", "O", "O", "O", "O", "O", "La", "La", "La", "La", "La", "La", "O", "O", "O", "O", "O", "O", "O", "O", "O", "O", "O", "O", "In", "In", "In", "In", "In", "In", "O", "O", "O", "O", "O", "O", "La", "La", "La", "La", "La", "La", "O", "O", "O", "O", "O", "O", "O", "O", "O", "O", "O", "O", "In", "In", "In", "Pb", "Pb", "Pb", "Pb", "Pb", "Pb", "Pb", "Pb", "Pb", "Pb", "Pb", "Pb", "Pb", "Pb", "Pb", "Pb", "Pb", "Pb", "Pb", "Pb", "Pb", "Pb", "Pb", "Pb", "Pb", "Pb", "Pb", "Pb", "Pb", "Pb", "Pb", "Pb", "Pb", "Pb", "Pb", "Pb", "Pb", "Pb", "Pb", "Pb"], "positions_angstrom": [[-7.9, 3.73, 5.789], [-2.183, 3.73, 5.789], [-13.618, 3.73, 5.789], [-8.315, 2.696, 7.614], [-2.597, 2.696, 7.614], [-14.033, 2.696, 7.614], [-9.397, 4.928, 6.156], [-3.679, 4.928, 6.156], [-15.114, 4.928, 6.156], [-8.523, 0.349, 7.884], [-2.805, 0.349, 7.884], [-14.24, 0.349, 7.884], [-10.951, 3.444, 7.538], [-5.233, 3.444, 7.538], [-16.669, 3.444, 7.538], [-6.182, 2.926, 5.5], [-0.464, 2.926, 5.5], [-11.9, 2.926, 5.5], [-6.4, 5.474, 7.747], [-0.682, 5.474, 7.747], [-12.118, 5.474, 7.747], [-9.696, 4.758, 9.297], [-3.978, 4.758, 9.297], [-15.413, 4.758, 9.297], [-10.316, 1.79, 9.297], [-4.599, 1.79, 9.297], [-16.034, 1.79, 9.297], [-8.584, 2.97, 9.802], [-2.876, 2.973, 9.82], [-14.314, 2.972, 9.813], [-11.425, -0.02, 9.76], [-5.703, -0.019, 9.767], [0.014, -0.017, 9.776], [-7.462, 1.169, 10.201], [-1.749, 1.175, 10.219], [-13.188, 1.172, 10.207], [-6.903, 4.172, 10.337], [-1.201, 4.182, 10.359], [-12.64, 4.177, 10.328], [-8.438, 5.577, 11.827], [-2.706, 5.59, 11.858], [-14.135, 5.587, 11.85], [-5.843, 2.629, 11.784], [-0.122, 2.632, 11.798], [-11.538, 2.624, 11.745], [-9.258, 3.208, 11.91], [-3.544, 3.208, 11.972], [-14.985, 3.204, 11.966], [-10.747, 0.224, 11.841], [-5.04, 0.221, 11.87], [-16.467, 0.236, 11.873], [-6.975, 4.182, 13.319], [-1.222, 4.217, 13.339], [-12.643, 4.194, 13.269], [-7.279, 1.232, 13.271], [-1.541, 1.247, 13.297], [-12.943, 1.227, 13.276], [-11.377, 5.799, 13.991], [-5.737, 5.794, 13.978], [0.03, 5.827, 14.036], [-8.546, 8.737, 14.196], [-8.536, 5.793, 16.926], [-14.169, 8.761, 14.181], [-11.806, 4.547, 16.784], [-17.143, 8.937, 16.708], [-15.065, 5.693, 16.547], [-19.909, 8.773, 14.241], [-18.774, 5.937, 17.008], [-23.683, 8.694, 17.041], [-22.039, 5.758, 16.878], [-10.114, 4.677, 19.661], [-8.466, 7.726, 19.628], [-13.398, 5.155, 19.783], [-11.489, 7.49, 18.117], [-16.734, 4.985, 19.496], [-14.788, 8.093, 18.842], [-20.245, 4.848, 19.79], [-18.382, 7.913, 19.63], [-23.81, 4.828, 19.698], [-21.928, 7.84, 19.67], [-10.022, 6.905, 22.728], [-8.307, 3.938, 22.728], [-13.453, 6.905, 22.728], [-11.738, 3.938, 22.728], [-16.884, 6.905, 22.728], [-15.168, 3.938, 22.728], [-20.314, 6.905, 22.728], [-18.599, 3.938, 22.728], [-23.745, 6.905, 22.728], [-22.029, 3.938, 22.728], [-10.022, 8.883, 25.588], [-8.307, 5.916, 25.588], [-13.453, 8.883, 25.588], [-11.738, 5.916, 25.588], [-16.884, 8.883, 25.588], [-15.168, 5.916, 25.588], [-20.314, 8.883, 25.588], [-18.599, 5.916, 25.588], [-23.745, 8.883, 25.588], [-22.029, 5.916, 25.588]]}, "structure_relaxed_by_DFT": {"cell_angstrom": [[0.0, 5.934, 0.0], [-17.153, 0.0, 0.0], [0.0, 0.0, 31.088]], "elements": ["In", "In", "In", "O", "O", "O", "O", "O", "O", "La", "La", "La", "La", "La", "La", "O", "O", "O", "O", "O", "O", "O", "O", "O", "O", "O", "O", "In", "In", "In", "In", "In", "In", "O", "O", "O", "O", "O", "O", "La", "La", "La", "La", "La", "La", "O", "O", "O", "O", "O", "O", "O", "O", "O", "O", "O", "O", "In", "In", "In", "Pb", "Pb", "Pb", "Pb", "Pb", "Pb", "Pb", "Pb", "Pb", "Pb", "Pb", "Pb", "Pb", "Pb", "Pb", "Pb", "Pb", "Pb", "Pb", "Pb", "Pb", "Pb", "Pb", "Pb", "Pb", "Pb", "Pb", "Pb", "Pb", "Pb", "Pb", "Pb", "Pb", "Pb", "Pb", "Pb", "Pb", "Pb", "Pb", "Pb"], "positions_angstrom": [[-7.9, 3.73, 5.789], [-2.183, 3.73, 5.789], [-13.618, 3.73, 5.789], [-8.315, 2.696, 7.614], [-2.597, 2.696, 7.614], [-14.033, 2.696, 7.614], [-9.397, 4.928, 6.156], [-3.679, 4.928, 6.156], [-15.114, 4.928, 6.156], [-8.523, 0.349, 7.884], [-2.805, 0.349, 7.884], [-14.24, 0.349, 7.884], [-10.951, 3.444, 7.538], [-5.233, 3.444, 7.538], [-16.669, 3.444, 7.538], [-6.182, 2.926, 5.5], [-0.464, 2.926, 5.5], [-11.9, 2.926, 5.5], [-6.4, 5.474, 7.747], [-0.682, 5.474, 7.747], [-12.118, 5.474, 7.747], [-9.696, 4.758, 9.297], [-3.978, 4.758, 9.297], [-15.413, 4.758, 9.297], [-10.316, 1.79, 9.297], [-4.599, 1.79, 9.297], [-16.034, 1.79, 9.297], [-8.587, 2.971, 9.815], [-2.882, 2.973, 9.84], [-14.314, 2.973, 9.832], [-11.422, -0.017, 9.768], [-5.7, -0.018, 9.776], [0.021, -0.016, 9.786], [-7.456, 1.174, 10.199], [-1.74, 1.182, 10.218], [-13.183, 1.178, 10.209], [-6.906, 4.18, 10.323], [-1.205, 4.192, 10.346], [-12.643, 4.187, 10.327], [-8.45, 5.597, 11.829], [-2.7, 5.608, 11.864], [-14.122, 5.608, 11.866], [-5.835, 2.659, 11.781], [-0.106, 2.659, 11.782], [-11.532, 2.652, 11.761], [-9.267, 3.223, 11.882], [-3.546, 3.228, 11.954], [-14.978, 3.217, 11.95], [-10.743, 0.233, 11.822], [-5.02, 0.231, 11.85], [-16.447, 0.242, 11.864], [-6.978, 4.205, 13.302], [-1.195, 4.243, 13.328], [-12.628, 4.221, 13.289], [-7.258, 1.252, 13.268], [-1.512, 1.268, 13.297], [-12.911, 1.242, 13.302], [-11.332, 5.814, 13.994], [-5.721, 5.804, 13.931], [0.054, 5.847, 14.018], [-8.524, 8.747, 14.217], [-8.647, 5.788, 16.821], [-14.143, 8.767, 14.208], [-12.021, 4.368, 16.785], [-17.152, 8.989, 16.71], [-15.107, 5.732, 16.569], [-19.854, 8.791, 14.278], [-18.897, 5.992, 16.888], [-23.736, 8.716, 16.978], [-22.1, 5.819, 16.809], [-10.105, 4.638, 19.55], [-8.415, 7.689, 19.536], [-13.39, 5.131, 19.722], [-11.528, 7.391, 18.123], [-16.824, 5.027, 19.404], [-14.887, 8.089, 18.956], [-20.247, 4.941, 19.725], [-18.396, 7.952, 19.489], [-23.84, 4.808, 19.59], [-21.943, 7.912, 19.607], [-10.007, 6.883, 22.57], [-8.292, 3.916, 22.57], [-13.438, 6.883, 22.57], [-11.722, 3.916, 22.57], [-16.868, 6.883, 22.57], [-15.153, 3.916, 22.57], [-20.299, 6.883, 22.57], [-18.584, 3.916, 22.57], [-23.729, 6.883, 22.57], [-22.014, 3.916, 22.57], [-10.007, 8.861, 25.431], [-8.292, 5.894, 25.431], [-13.438, 8.861, 25.431], [-11.722, 5.894, 25.431], [-16.868, 8.861, 25.431], [-15.153, 5.894, 25.431], [-20.299, 8.861, 25.431], [-18.584, 5.894, 25.431], [-23.729, 8.861, 25.431], [-22.014, 5.894, 25.431]]}, "notes_on_the_results": {"warnings": ["The first layer's atoms have moved sideways against one another by 0.7 Å in rms, so that layer has turned or rearranged under the rest of the film, and the results are for that structure.", "The first layer has been pulled out of shape. For 3 of its 10 Pb, the nearest atom of the film's other layers is 4.85 to 5.48 Å away, against 3.48 Å as it was laid. Parting the film just behind that layer wasn't calculated.", "The ceramic's top, from which the height is taken, is at its highest In, and 0.27 Å above the bare face's. Of the atoms in its outer 1 Å, 3 of 3 In have risen by 0.18 to 0.27 Å and 3 of 6 O have sunk by 0.28 to 0.32 Å. The rest have kept their heights within 0.1 Å.", "The film wasn't laid on the reconstruction whose surface energy is given, but on a costlier one. On the lower one its height, its structure and any barrier could differ a good deal.", "In every placing that PET-MAD tried, some atom left its layer, so this interface is not abrupt."], "why_null": "Values of work_of_adhesion_J_per_m2, work_to_part_J_per_m2, work_to_part_before_sides_relax_J_per_m2, work_to_part_by_PET_MAD_J_per_m2, given_back_as_sides_relax_J_per_m2 and contact_angle_degrees that aren't known to be sound are left out."}, "run_times": ["search of a film's placings with PET-MAD (100 atoms): 108 s on 16 vCPUs (AMD EPYC).", "r²SCAN+rVV10 relaxation of a slab, 6 runs (40 to 100 atoms): 83 to 980 s each on 16 vCPUs (AMD EPYC, Intel Xeon).", "r²SCAN+rVV10 levels of a slab (100 atoms): 80 s on 16 vCPUs (AMD EPYC)."]}